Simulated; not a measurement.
{"formula": "NaNp2F9", "space_group": "Pnma", "property": "orbital make-up of the electronic states", "method": {"name": "r²SCAN+U (U = 1 eV on Np), with Löwdin's projections of the states", "program": "dft", "known_error": "We haven't tested it with a U on an f shell, and without a U another choice of orbitals often changes a share by 10 to 60% of itself, and typically moves a centre by 0.1 eV, or by 0.3 for an early metal's d and 0.7 for a metal's p."}, "notes": ["The DFT code projects the states on free atoms' orbitals, made orthogonal by Löwdin's method, and our own script averages over energy, so counts and shares are approximate.", "A shell's centre is the mean energy of the middle 80% of its filled states, over all its element's atoms, and its marks are the means around their 10% and 90% points. Its count includes its share of the bonds, so a formally empty shell has one too.", "What a shell has below the lowest energy that is counted, as in the 2s bands of N, O and F, is left out, so its count can be short.", "Energies are from the valence-band top, and states are counted down to −12 eV. A shell may have gaps between its marks, so its centre is a mean and needn't be a level. Weight in a distant band can pull a mark far out, and the centre too.", "The U lowers the filled states of the shell that it acts on and raises the empty ones, so these figures depend on its size.", "In reality the 5f states of Np are much changed by spin–orbit coupling and by correlation, which are left out, so their figures are only a rough guide.", "The shares of the highest filled and the lowest empty state are means over any states that are degenerate with them. Those within 0.3 eV can differ, since a flatter band nearby can outweigh that state.", "The rest of the states lies in shells that aren't named, such as most elements' outer s, or in no orbital, as between the atoms. Most metals' empty p shells aren't projected on, so their neighbours' counts and shares take in part of that weight.", "The d shell of Np is wide enough to take in part of the neighbours' states, so its weight in the filled states can be too high.", "The remaining notes are on the crystal's structure and ground state.", "The ground state's moments on neptunium are the spins alone, without the orbital moments that spin–orbit coupling brings. The real moments on neptunium, and their order, may be quite different, or they may vanish.", "With spin–orbit coupling a gap in r²SCAN+U is usually too narrow, so it needn't be nearer the real one than the gap without.", "r²SCAN+U can choose the wrong magnetic order, or give one to a crystal that really has none."], "caution": "The crystal's structure or ground state is in some doubt; see the notes after the results.", "values": {"filled_shells": {"Np 6d": {"electrons_per_atom": 1.1, "centre_eV": -4.52, "lower_mark_eV": -5.2, "upper_mark_eV": -3.3}, "Np 5f": {"electrons_per_atom": 3.5, "centre_eV": -0.86, "lower_mark_eV": -3.8, "upper_mark_eV": -0.1}, "F 2p": {"electrons_per_atom": 5.5, "centre_eV": -3.35, "lower_mark_eV": -4.8, "upper_mark_eV": -2.2}}, "shares_within_0.3_eV_of_the_valence_band_top_percent": {"Np 5f": 85, "F 2p": 13, "Np 6d": 1, "the rest": 1}, "shares_within_0.3_eV_of_the_conduction_band_bottom_percent": {"Np 5f": 93, "F 2p": 5, "Np 6d": 1, "the rest": 1}, "shares_of_the_highest_filled_state_percent": {"Np 5f": 82, "F 2p": 15, "Np 6d": 2, "the rest": 1}, "shares_of_the_lowest_empty_state_percent": {"Np 5f": 96, "F 2p": 2, "Np 6d": 1, "the rest": 1}, "other_spins_edge_below_the_valence_band_top_eV": 1.96, "other_spins_edge_above_the_conduction_band_bottom_eV": 0.97, "top_and_bottom_have_opposite_spins": false}, "structure": {"cell": {"a": 8.684, "b": 11.171, "c": 6.87}, "sites": [["Na", "4c", 0.113, 0.25, 0.2131], ["Np", "8d", 0.1672, 0.0486, 0.6688], ["F", "4c", 0.1663, 0.25, 0.6593], ["F", "8d", 0.0044, 0.6048, 0.5783], ["F", "8d", 0.074, 0.5777, 0.2041], ["F", "8d", 0.1994, 0.1026, 0.9855], ["F", "8d", 0.2163, 0.6103, 0.8631]], "relaxed_in": "r²SCAN+U (U = 1 eV on Np)", "starting_structure": "a measured one from the Crystallography Open Database"}, "ground_state": {"method": "r²SCAN+U", "program": "dft", "energy_above_hull_meV_per_atom": 0, "magnetic_order": "ferromagnetic", "kind_of_order_is_decided_in_this_method": false}, "notes_on_the_results": {"notes": ["The remaining notes are on the crystal's structure and ground state.", "The crystal's relaxation moved far from the starting structure.", "The magnetic order is undecided, since the lowest states are too close to rank with confidence.", "The gap depends on the order: in r²SCAN+U and on the same k-points, another state, with opposed spins and no net moment, has a gap that is 0.14 eV wider.", "The electrons with a U may settle in several states, and this is the lowest that a search found in this cell.", "The ground state's band edges weren't searched for again with spin–orbit coupling, so its gap with that may be too wide."]}, "run_times": {"this_property": ["r²SCAN+U single point with density of states (48 atoms, 36 k-points, 280-point k-mesh for the density of states, spin-polarised): 6.2 min on 16 vCPUs (AMD EPYC)."]}}